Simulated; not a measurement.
{"formula": "Cu2BeSiS4", "space_group": "I-42m", "property": "Seebeck coefficient against doping and temperature", "of": {"carriers": "electrons"}, "method": {"name": "Boltzmann equation at a constant relaxation time, on r²SCAN's bands with spin–orbit coupling", "program": "The DFT code and BoltzTraP2 26.3.1"}, "notes": ["BoltzTraP2 interpolated the bands from 347 k-points that symmetry leaves distinct, and misses further points near the edges by about 1 meV.", "Each mass is that of one parabolic band with as many electrons and the same conductivity or Seebeck coefficient.", "The values without an axis are for grains of all orientations side by side.", "While one sign of carrier conducts, the coefficient depends on how the relaxation time changes with energy, and not on its length. The second set of values has scattering in proportion to the density of states, which in doped crystals missed measurements by more, nearly always falling short, and sometimes had the wrong sign.", "Doping only moves the Fermi level in the static crystal's bands, which is crude at 10²¹ per cm³. Phonon drag and polarons are left out, and whether the crystal can be so doped or so heated isn't calculated.", "The remaining notes are on the crystal's structure and ground state.", "r²SCAN puts Cu's and Ag's filled d levels too high, so such a compound's gap is typically 0.6 to 1.1 eV too narrow, and can close."], "caution": "Some of these results are doubtful; see the notes after them.", "values": {"net_doping_per_cm3": [1e+18, 1e+19, 1e+20, 1e+21], "seebeck_coefficient_microvolt_per_K": {"300 K": [-511, -318, -154, -83], "600 K": [-661, -464, -280, -150], "900 K": [-752, -554, -361, -193]}, "seebeck_coefficient_with_scattering_by_density_of_states_microvolt_per_K": {"300 K": [-413, -223, -75, -12], "600 K": [-537, -340, -159, -54], "900 K": [-624, -426, -237, -106]}, "seebeck_coefficient_by_axis_microvolt_per_K": {"a": {"300 K": [-508, -315, -152, -84], "600 K": [-660, -463, -280, -152], "900 K": [-753, -555, -362, -195]}, "c": {"300 K": [-540, -345, -170, -77], "600 K": [-671, -474, -285, -133], "900 K": [-743, -545, -350, -174]}}, "conductivity_over_relaxation_time_1e18_per_ohm_m_s": {"300 K": [0.05, 0.5, 4.6, 34], "600 K": [0.041, 0.41, 3.9, 33], "900 K": [0.036, 0.35, 3.5, 32]}, "conductivity_over_relaxation_time_by_axis_1e18_per_ohm_m_s": {"a": {"300 K": [0.069, 0.68, 6.2, 45], "600 K": [0.055, 0.55, 5.3, 45], "900 K": [0.048, 0.48, 4.7, 44]}, "c": {"300 K": [0.012, 0.13, 1.3, 12], "600 K": [0.012, 0.12, 1.2, 10], "900 K": [0.011, 0.1, 1.0, 9.3]}}, "undoped_seebeck_coefficient_microvolt_per_K": {"900 K": -382}, "undoped_seebeck_coefficient_with_scattering_by_density_of_states_microvolt_per_K": {"900 K": -480}, "undoped_seebeck_coefficient_by_axis_microvolt_per_K": {"a": {"900 K": -567}, "c": {"900 K": 400}}, "undoped_conductivity_over_relaxation_time_1e18_per_ohm_m_s": {"900 K": 0.00013}, "undoped_conductivity_over_relaxation_time_by_axis_1e18_per_ohm_m_s": {"a": {"900 K": 0.00015}, "c": {"900 K": 7.3e-05}}, "undoped_carriers_of_each_sign_per_cm3": {"900 K": 2400000000000000.0}, "fermi_level_above_the_conduction_band_bottom_eV": {"300 K": [-0.08, -0.02, 0.06, 0.2], "600 K": [-0.24, -0.12, 0.01, 0.18], "900 K": [-0.44, -0.26, -0.07, 0.14]}, "conductivity_mass_in_electron_masses": {"300 K": [0.56, 0.57, 0.61, 0.84], "600 K": [0.69, 0.7, 0.72, 0.85], "900 K": [0.79, 0.79, 0.81, 0.88]}, "seebeck_mass_in_electron_masses": {"300 K": [1.1, 1.2, 1.4, 2.9], "600 K": [1.8, 1.9, 2.0, 3.0], "900 K": [2.5, 2.5, 2.6, 3.0]}, "highest_power_factor_over_relaxation_time_1e10_W_per_m_K2_s": {"300 K": 23, "600 K": 74, "900 K": 120}, "doping_at_that_power_factor_per_cm3": {"300 K": 1e+21, "600 K": 1e+21, "900 K": 1e+21}, "seebeck_coefficient_at_that_power_factor_microvolt_per_K": {"300 K": -83, "600 K": -150, "900 K": -193}, "with_a_coefficient_of_at_least_100_microvolt_per_K": {"highest_power_factor_over_relaxation_time_1e10_W_per_m_K2_s": {"300 K": 14}, "doping_at_that_power_factor_per_cm3": {"300 K": 4e+20}, "seebeck_coefficient_at_that_power_factor_microvolt_per_K": {"300 K": -101}}, "gap_of_these_bands_eV": 1.84}, "structure": {"cell": {"a": 5.005, "c": 10.596}, "sites": [["Cu", "4d", 0, 0.5, 0.25], ["Be", "2a", 0, 0, 0], ["Si", "2b", 0, 0, 0.5], ["S", "8i", 0.2493, 0.2493, 0.1158]], "relaxed_in": "r²SCAN", "starting_structure": "a calculated one, made by putting other elements into a structure from the Materials Project or the Crystallography Open Database and relaxing it with the learned potential PET-OMat"}, "ground_state": {"method": "r²SCAN", "program": "dft", "energy_above_hull_meV_per_atom": 35, "magnetic_order": "none"}, "notes_on_the_results": {"notes": ["The bands have a gap of 1.84 eV, against a gap of 1.85 eV without spin–orbit coupling.", "Within 0.3 eV of their bottom, the conduction bands have minima at the zone-boundary point k = (0, 0, 1) (one valley), at the zone-boundary point k = (0.5, 0.5, 0) (2 valleys, 0.04 eV higher), at Γ (one valley, 0.15 eV higher), at a point near k = (0.07, 0, 1) (4 valleys, with one spin, 0.16 eV higher) and further off at other points. Here k is in the reciprocal axes of the conventional cell. Valleys with a barrier of under 15 meV between them count as one. Where the coupling parts the spins, a valley that is named for a point may lie beside it.", "The undoped values hang on the gap, and the coefficient above all on the assumption that electrons and holes have the same relaxation time. At 900 K they hold only for a perfect crystal, since a real one's defects can outnumber so few carriers. At 900 K the coefficient can be tens of μV/K off, since the sums count no state over 18 kT from the Fermi level. At 300 and 600 K the gap is too wide for the sums to give them.", "The highest power factor is sought among the dopings of 10¹⁷ to 10²¹ per cm³ that give the coefficient the carriers' own sign, and leave the Fermi level within 0.5 eV of the gap. At 300, 600 and 900 K it is still rising at one of those limits. At 300 K its coefficient is under 100 μV/K in size, so the carriers' own conduction of heat would leave a poor thermoelectric.", "The remaining notes are on the crystal's structure and ground state.", "The crystal lies 35 meV per atom above another structure of this formula, one from our own calculations in space group I-4."], "on_the_method": {"known_error": "In our only tests with gaps over 1 eV in r²SCAN, on three oxides and TiCoSb, whose gaps reach 2.2 eV, it fell short of all 14 measured coefficients, typically by a third."}}, "run_times": {"this_property": ["r²SCAN+SOC single point with band energies, 3 runs (8 atoms, 75 k-points): from 10 s (bands at 38 k-points) to 26 s (bands at 191 k-points) on 16 vCPUs (AMD EPYC), summing to 61 s.", "BoltzTraP2, band interpolation and Boltzmann transport (8 atoms, 16 bands, 347 irreducible k-points): 12 s on 4 vCPUs (AMD EPYC).", "BoltzTraP2, band interpolation and search for valleys (8 atoms, 16 bands, 347 irreducible k-points): 5 s on 4 vCPUs (AMD EPYC).", "Together these used 17 vCPU-minutes."]}}